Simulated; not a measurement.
{"formula": "RbMgCl3", "space_group": "P6_3/mmc", "property": "effective masses", "method": {"name": "r²SCAN+rVV10 without spin–orbit coupling or phonons, as the bare bands' conductivity masses, averaged over each edge's carriers at 300 K", "program": "The DFT code and BoltzTraP2 26.3.1", "known_error": "In our tests against HSE06 with spin–orbit coupling, r²SCAN's mean masses were 8% off for the electrons of 12 semiconductors and 13% off for the holes of nine, which were mostly too light."}, "notes": ["A carrier's mass is the harmonic mean over directions.", "The distance to the next band is the least at one k-point, among the states within 0.1 eV of the edge.", "A density-of-states mass gives the effective density of states at 300 K, and can lie under the conductivity mass where a band isn't parabolic.", "The remaining notes are on the crystal's structure and ground state.", "The gap of a halide in r²SCAN+rVV10 is typically 25 to 35% too narrow, by our tests."], "values": {"electron_mass_mₑ": 0.45, "electron_masses_by_direction_mₑ": {"in the ab plane": 0.38, "along c": 0.66}, "electron_density_of_states_mass_mₑ": 0.44, "effective_density_of_conduction_states_at_300_K_per_cm3": 7.4e+18, "conduction_bottom_at": "Γ", "distance_to_the_next_conduction_band_eV": 0.09, "hole_mass_mₑ": 2.3, "hole_masses_by_direction_mₑ": {"in the ab plane": 2.0, "along c": 3.5}, "hole_density_of_states_mass_mₑ": 2.0, "effective_density_of_valence_states_at_300_K_per_cm3": 7.1e+19, "valence_top_at": "Γ", "distance_to_the_next_valence_band_eV": 0.0}, "structure": {"cell": {"a": 7.041, "c": 17.482}, "sites": [["Rb", "2b", 0, 0, 0.25], ["Rb", "4f", "1/3", "2/3", 0.0872], ["Mg", "2a", 0, 0, 0], ["Mg", "4f", "1/3", "2/3", 0.6608], ["Cl", "6h", 0.5063, 0.0126, 0.25], ["Cl", "12k", 0.166, 0.332, 0.5819]], "relaxed_in": "r²SCAN+rVV10", "starting_structure": "a measured one from the Crystallography Open Database"}, "ground_state": {"method": "r²SCAN+rVV10", "program": "dft", "energy_above_hull_meV_per_atom": 0, "magnetic_order": "none"}, "run_times": {"this_property": ["r²SCAN+rVV10 single point with band energies, 5 runs (30 atoms, 32 k-points): from 13 s (bands at 14 k-points) to 94 s (bands at 320 k-points) on 16 vCPUs (AMD EPYC), summing to 3.3 min.", "BoltzTraP2, band interpolation and Boltzmann transport (30 atoms, 18 bands, 92 irreducible k-points): 4 s on 4 vCPUs (Intel Xeon).", "Together these used 53 vCPU-minutes."]}}